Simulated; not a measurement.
{"formula": "ZnScInS4", "space_group": "Imma", "property": "effective masses", "method": {"name": "r²SCAN without spin–orbit coupling or phonons, as the bare bands' conductivity masses, averaged over each edge's carriers at 300 K", "program": "The DFT code and BoltzTraP2 26.3.1", "known_error": "In our tests against HSE06 with spin–orbit coupling, r²SCAN's mean masses were 8% off for the electrons of 12 semiconductors and 13% off for the holes of nine, which were mostly too light."}, "notes": ["A carrier's mass is the harmonic mean over directions.", "The distance to the next band is the least at one k-point, among the states within 0.1 eV of the edge.", "The remaining notes are on the crystal's structure and ground state.", "The gap in r²SCAN is typically 20 to 30% too narrow, by our tests."], "values": {"electron_mass_mₑ": 0.53, "electron_masses_by_direction_mₑ": {"along b": 0.38, "along c": 0.62, "along a": 0.71}, "electron_density_of_states_mass_mₑ": 0.51, "effective_density_of_conduction_states_at_300_K_per_cm3": 9.2e+18, "conduction_bottom_at": "Γ", "distance_to_the_next_conduction_band_eV": 0.16, "hole_mass_mₑ": 0.74, "hole_masses_by_direction_mₑ": {"along a": 0.33, "along c": 1.5, "along b": 3.6}, "hole_density_of_states_mass_mₑ": 1.5, "effective_density_of_valence_states_at_300_K_per_cm3": 4.7e+19, "valence_top_at": "Γ", "distance_to_the_next_valence_band_eV": 0.05}, "structure": {"cell": {"a": 7.419, "b": 7.496, "c": 10.636}, "sites": [["Zn", "4e", 0, 0.25, 0.6273], ["Sc", "4c", 0.25, 0.25, 0.25], ["In", "4a", 0, 0, 0], ["S", "8h", 0, 0.0109, 0.2492], ["S", "8i", 0.2438, 0.25, 0.0062]], "relaxed_in": "r²SCAN", "starting_structure": "a calculated one from the Alexandria database"}, "ground_state": {"method": "r²SCAN", "program": "dft", "energy_above_hull_meV_per_atom": 20, "magnetic_order": "none"}, "run_times": {"this_property": ["r²SCAN single point with band energies (14 atoms, 3×3×3 k-mesh, bands at 38 k-points): 15 s on 4 vCPUs (AMD EPYC).", "r²SCAN single point with band energies, 5 runs (14 atoms, 3×3×3 k-mesh): from 9 s to 18 s (both of those: bands at 320 k-points) on 16 vCPUs (AMD EPYC), summing to 64 s.", "BoltzTraP2, band interpolation and Boltzmann transport (14 atoms, 9 bands, 739 irreducible k-points): 27 s on 4 vCPUs (AMD EPYC).", "Together these used 20 vCPU-minutes."]}}